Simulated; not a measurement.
{"formula": "BaSr3Pd8", "space_group": "R3m", "property": "Bader charges", "method": {"name": "r²SCAN, with Bader's analysis of the density", "program": "our DFT code", "known_error": "In our tests on over 100 crystals, our DFT code's and VASP's mean charges of an element differed by 0.01 e in the median, and by about 0.3 e at most, in perchlorates, where our DFT code's match a calculation with all the electrons."}, "notes": ["A Bader charge is not an oxidation state: in a salt it's usually smaller, and in an alloy it also counts how the atoms share the space.", "Our own script averages the atoms' charges, and gives any maximum of the density on a bond between two like atoms of a non-metal or metalloid to those atoms.", "Electrons between the atoms, as in an electride, count as an atom's unless the density has a maximum there."], "values": {"mean_charges_e": {"Ba": 1.14, "Sr": 1.33, "Pd": -0.64}, "mean_basin_volumes_Å3": {"Ba": 23.2, "Sr": 17.8, "Pd": 21.2}}, "structure": {"cell": {"a": 5.585, "c": 27.37}, "sites": [["Ba", "3a", 0, 0, 0], ["Sr", "3a", 0, 0, 0.1253], ["Sr", "3a", 0, 0, 0.4997], ["Sr", "3a", 0, 0, 0.6244], ["Pd", "3a", 0, 0, 0.312], ["Pd", "3a", 0, 0, 0.8126], ["Pd", "9b", 0.1665, 0.8335, 0.3968], ["Pd", "9b", 0.1672, 0.8328, 0.8947]], "relaxed_in": "r²SCAN", "starting_structure": "a calculated one from the Alexandria database"}, "ground_state": {"method": "r²SCAN", "program": "our DFT code", "energy_above_hull_meV_per_atom": 7, "magnetic_order": "none"}, "run_times": {"this_property": ["Our DFT code, r²SCAN single point with Bader charges (12 atoms, 392 k-points): 58 s on 4 vCPUs (AMD EPYC)."]}}